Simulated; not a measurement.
{"formula": "Ca5Al2As6", "space_group": "Pbam", "property": "refractive index and optical absorption", "method": {"name": "r²SCAN by independent particles, moved to HSE06's gap, without excitons, local fields, phonons or spin–orbit coupling", "program": "dft", "known_error": "In our tests on 54 crystals with direct gaps over 1.2 eV, it missed the refractive index measured below the gap by 3% on average, while Abbe numbers were about a quarter too high, and absorption near the edge was often only half the measured."}, "notes": ["Local fields, which are strong in a molecule or a molecular ion, would lower the index most along its bonds, and can halve the birefringence.", "Coordinates of k are in the reciprocal axes of the conventional cell."], "values": {"refractive_index_at_long_wavelengths": 3.04, "electronic_permittivity": 9.24, "refractive_index_at_589_nm": 3.43, "refractive_index_at_589_nm_by_polarisation": {"along a": 3.29, "along b": 3.65, "along c": 3.37}, "birefringence_at_long_wavelengths": 0.25, "birefringence_at_589_nm": 0.366, "abbe_number": null, "onset_of_direct_absorption_at_1_per_μm_eV": 1.51, "onset_above_band_gap_eV": 0.56, "onset_of_direct_absorption_at_10_per_μm_eV": 2.29, "direct_absorption_at_589_nm_per_μm": 8.9, "efficiency_of_an_ideal_solar_cell_0.5_μm_thick_by_direct_absorption_percent": 21.4}, "structure": {"cell": {"a": 11.37, "b": 13.168, "c": 4.154}, "sites": [["Ca", "2a", 0, 0, 0], ["Ca", "4g", 0.0903, 0.2512, 0], ["Ca", "4g", 0.1763, 0.511, 0], ["Al", "4h", 0.1703, 0.7119, 0.5], ["As", "4g", 0.16, 0.8167, 0], ["As", "4h", 0.0178, 0.4062, 0.5], ["As", "4h", 0.1583, 0.0987, 0.5]], "relaxed_in": "r²SCAN", "starting_structure": "a guess, made by putting other elements into another crystal's structure, and relaxing or resizing it with learned potentials"}, "ground_state": {"method": "r²SCAN", "program": "dft", "energy_above_hull_meV_per_atom": 2, "magnetic_order": "none"}, "notes_on_the_results": {"notes": ["Every transition is moved up by 0.31 eV, which makes the least direct gap 0.95 eV, as in HSE06. That is also its band gap.", "The transition across r²SCAN's least direct gap, at a point near k = (0, 0.46, 0), is weak: its Kane energy 2|p|²/m is 0.02 eV, as a mean over polarisations (0.00 along a, 0.00 along b and 0.07 along c). Several states lie at each end, and the Kane energy is summed over those at one end. The first transition at that point whose mean Kane energy is 1 eV or more lies 0.92 eV higher.", "Direct absorption that is under 1 per μm, but can still matter in a thick piece, begins at the least direct gap of 0.95 eV.", "Some polarisation reaches 1 per μm at 1.06 eV, and at 1.60 eV all of them do, a spread of 0.54 eV. By axis, it is first reached at 1.51 eV along a, 1.60 eV along b and 1.06 eV along c. In between, the strongest absorption falls back to 1.7 per μm, at 1.54 eV.", "Up to 8 eV, the mean ε₂, smoothed by 0.1 eV, has a peak of 17 at 4.1 eV.", "Light of 589 nm lies above the direct gap, so the index there is the real part of a complex one, which we haven't tested and which can change fast with the wavelength. The mean index doesn't rise from 656 nm to 486, where it is 3.53 and 3.52, so it has no Abbe number.", "Sunlight (AM1.5G) offers 51.1 mA/cm² above the band gap of 0.95 eV, of which a film 500 nm thick on a mirror, with no reflection at its front, absorbs 35.8. With only the radiative loss of a perfect absorber with that gap, a film's efficiency would be 21.4%.", "The onsets share the error of HSE06's gap. In our tests on 27 semiconductors to which it gave under 1 eV, HSE06 missed the measured gap by 0.2 eV on average.", "The remaining notes are on the crystal's structure and ground state.", "At its size, the gap in r²SCAN is typically 20 to 40% too narrow, by our tests, and can be under half the real one."]}, "run_times": {"this_property": ["HSE06 single point with band energies (26 atoms, 24 k-points, bands at 5 k-points): 74 s on 32 vCPUs (Intel Xeon).", "r²SCAN single point with independent-particle optics (26 atoms, 81 k-points, 310 bands, k·p interpolation between the k-points): 99 s on 16 vCPUs (Intel Xeon).", "r²SCAN single point with independent-particle optics (26 atoms, 81 k-points, 1 k-point for the optics, 88 empty bands): 40 s on 16 vCPUs (Intel Xeon).", "Together these used 77 vCPU-minutes."]}}